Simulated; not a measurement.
{"formula": "CaB2C2", "space_group": "I4/mcm", "property": "elastic stiffness", "method": {"name": "r²SCAN, from the stresses under strains of about 1% with the atoms relaxed, at 0 K", "program": "dft", "known_error": "In our tests of r²SCAN on semiconductors and insulators without moments, the bulk modulus was typically 6% from the measured one (167 crystals), and the shear modulus 4%, mostly too high (57)."}, "notes": ["The constants are the independent ones, in Voigt's notation, with x along a and y in the plane of a and b.", "The first three moduli are a polycrystal's, as Hill's means of Reuss's and Voigt's bounds, and they give the sound speeds and the Debye temperature. The hydrostatic bulk modulus is a single crystal's, in the limit of zero pressure. The minimum conductivity is Cahill's estimate of what vibrations alone would carry in the same solid fully disordered, at high temperature, and isn't the crystal's.", "An elastically stable crystal can still have unstable vibrations."], "caution": "Some of these results are doubtful; see the notes after them.", "structure": {"cell": {"a": 5.345, "c": 7.391}, "sites": [["Ca", "4a", 0, 0, 0.25], ["B", "8h", 0.1386, 0.6386, 0], ["C", "8h", 0.3404, 0.8404, 0]], "relaxed_in": "r²SCAN", "starting_structure": "a calculated one from the Materials Project"}, "values": {"bulk_modulus_GPa": 142, "shear_modulus_GPa": 103, "young_modulus_GPa": 248, "poisson_ratio": 0.21, "elastically_stable": true, "elastic_constants_GPa": {"C11": 441, "C12": 228, "C13": 16.9, "C33": 152, "C44": 59.7, "C66": 218}, "density_g_per_cm3": 2.7, "hydrostatic_bulk_modulus_GPa": 112, "bulk_modulus_bounds_GPa": [112, 173], "shear_modulus_bounds_GPa": [86.5, 119], "universal_anisotropy_index": 2.4, "bulk_over_shear_modulus": 1.39, "young_moduli_along_x_y_z_GPa": [323, 323, 151], "linear_compressibilities_along_x_y_z_per_TPa": [1.33, 1.33, 6.3], "longitudinal_sound_speed_km_per_s": 10.2, "transverse_sound_speed_km_per_s": 6.17, "mean_sound_speed_km_per_s": 6.82, "debye_temperature_K": 926, "minimum_lattice_thermal_conductivity_W_per_m_K": 2.6}, "ground_state": {"method": "r²SCAN", "program": "dft", "energy_above_hull_meV_per_atom": 0, "magnetic_order": "none"}, "notes_on_the_results": {"notes": ["The crystal is so anisotropic that its polycrystal's moduli are only a rough guide.", "The remaining notes are on the crystal's structure and ground state.", "At its size, the gap in r²SCAN is typically 20 to 40% too narrow, by our tests, and can be under half the real one."]}, "run_times": {"this_property": ["r²SCAN relaxation in a fixed cell for the elastic constants, 4 runs (10 atoms, 8×8×8 k-mesh): from 7 s (4 steps) to 35 s (6 steps) on 16 vCPUs, summing to 92 s."]}}